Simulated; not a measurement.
{"formula": "Ca3B2N4", "space_group": "Pnnm", "property": "point defect", "of": {"defect": "interstitial H"}, "method": {"name": "DD-RSH-CAM supercell at one k-point, with the atoms held where r²SCAN left them after a search in PBEsol, and corrected for its size", "program": "VASP 6.6.1, with our DFT code for the band gap and the permittivities, and pydefect 0.10.1 for the correction", "known_error": "Hydrogen's levels were 0.13 eV from measured ones on average in eight semiconductors, though in wide gaps it came out deep where a shallow state is also seen."}, "notes": ["Charges from +1 to −1 were calculated, in a supercell of 108 atoms whose images lie 12.6 Å apart. There, at one mean-value k-point, away from Γ, VASP relaxed eleven defect structures with PBEsol, and then, with r²SCAN, the best at each charge that the defect held. A relaxation stops, often at its first step in the second functional, once it is predicted to gain under 4 meV more in the first or 8 meV in the second, and that gain is counted. One that runs out of steps may have up to 50 meV left. The size correction (after Kumagai and Oba) uses a static permittivity of 13.5 to 14.4 by axis.", "VASP then ran DD-RSH-CAM on four of the defect's structures and on the perfect cell, with the atoms held. Those are the states that were stable in r²SCAN or might become so, and the hybrid hasn't tested any other charge. The valence-band top is the perfect cell's highest level, moved by r²SCAN's step from its k-point to the true top, and the gap of 4.5 eV is DD-RSH-CAM's by our DFT code. DD-RSH-CAM's share of exact exchange falls from 100% at short range to 25% at long range, which is the inverse of the crystal's electronic permittivity, and is half way between at 0.4 Å.", "Only its likeliest places were calculated, so a lower one may have been missed. Only the nearest neighbours are listed, so longer bonds may be left out.", "The remaining notes are on the crystal's structure and ground state.", "The gap in r²SCAN is typically 20 to 30% too narrow, by our tests."], "caution": "Some of these results are doubtful; see the notes after them.", "values": {"host_band_gap_eV": 4.49, "stable_charges": [1, -1], "transition_levels": [{"charges": "+1/-1", "above_valence_band_eV": 3.24, "below_conduction_band_eV": 1.26}]}, "structure": {"cell": {"a": 7.354, "b": 10.429, "c": 10.191}, "sites": [["Ca", "2a", 0, 0, 0], ["Ca", "2b", 0, 0, 0.5], ["Ca", "2c", 0, 0.5, 0], ["Ca", "4g", 0.2471, 0.2416, 0], ["Ca", "8h", 0.0096, 0.7394, 0.2536], ["B", "4g", 0.259, 0.7399, 0], ["B", "8h", 0.238, 0.0043, 0.2553], ["N", "4g", 0.0773, 0.7457, 0], ["N", "4g", 0.4392, 0.728, 0], ["N", "8h", 0.2067, 0.1031, 0.1762], ["N", "8h", 0.2337, 0.4082, 0.1602]], "relaxed_in": "r²SCAN", "starting_structure": "a calculated one from the Alexandria database"}, "ground_state": {"method": "r²SCAN", "program": "our DFT code", "energy_above_hull_meV_per_atom": 0, "magnetic_order": "none"}, "notes_on_the_results": {"notes": ["As the Fermi level rises through the gap, the defect's charge goes from +1 to −1. (+1/−1) lies 3.24 eV above the valence-band top and 1.26 eV below the conduction-band bottom. It takes more than one electron at once (negative U), and there the charge 0 lies 0.57 eV higher.", "Counting from the valence-band top, the study from r²SCAN's energies, in HSE06's gap of 3.6 eV, has (+1/−1) at 2.44 eV. That puts (+1/−1) 1.13 eV below HSE06's conduction-band bottom.", "At a charge of +1, it has 1 N at 1.03 Å. At a charge of −1, it has 1 B at 1.34 Å.", "Another form of this crystal is 3 meV per atom lower, so this one may be unstable to a distortion that this supercell can't hold."]}, "run_times": {"this_property": ["Our DFT code, r²SCAN DFPT permittivity and Born charges with their ground state (54 atoms, 24 k-points, further k-points of its own for the field's response): 72 s on 16 vCPUs (Intel Xeon).", "Our DFT code, RPA@r²SCAN dielectric matrix at one q-point with its ground state (54 atoms, 2 k-points, 3,260 empty bands, 100 eV screening cutoff): 7.8 min on 16 vCPUs (Intel Xeon).", "Our DFT code, DD-RSH-CAM single point (54 atoms, 3×3×3 k-mesh): 14 min on 32 vCPUs (Intel Xeon).", "Our DFT code, r²SCAN single point (54 atoms, 3×3×3 k-mesh): 15 s on 16 vCPUs (AMD EPYC).", "Our DFT code, HSE06 single point (54 atoms, 3×3×3 k-mesh): 4.8 min on 32 vCPUs (AMD EPYC).", "Our DFT code, r²SCAN single point with band energies (54 atoms, 36 k-points, bands at 4 k-points): 28 s on 16 vCPUs (AMD EPYC).", "Our DFT code, r²SCAN DFPT Γ-point phonons, permittivity and Born charges with their ground state (54 atoms, 24 k-points, further k-points of its own for the field's response): 4.8 min on 16 vCPUs (AMD EPYC).", "pydefect, finite-size charge corrections, 16 runs: 1 to 4 s each on 4 vCPUs (AMD EPYC), summing to 39 s.", "Its runs, timed or not, include those on the perfect crystal, and the semilocal search for the defect's structures."]}}